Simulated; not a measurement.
{"material": "amorphous Si₉₁O₉ at 2.335 g/cm³", "family": "covalent amorphous films", "design": {"base": "Si", "second": "O", "second_percent": 9, "third": null, "third_percent": 0, "fourth": null, "fourth_percent": 0, "packing": 99}, "nominal_atomic_percent": {"O": 9.0, "Si": 91.0}, "method": "One cell of this glass, which learned potentials quenched from the melt and DFT then relaxed. One cell's values scatter about the glass's. Springs hindered gas molecules from forming while it was hot, and where there is Si they also hinder any O from bonding to C or H. The density is an input. So fast a quench leaves far more dangling bonds than a real film has, and the composition may really crystallise or unmix. VASP then calculated the cells in r²SCAN+rVV10 at one k-point, without spin. A cell counts as relaxed if no force is over 0.15 eV/Å. A learned potential proposes how the ions follow a strain or a field, and directions in which it slides are pinned. That can leave one cell's modulus a fifth too high. The moduli are Voigt's averages, an upper bound. Neighbours are counted within 0.4 Å of the sum of their covalent radii but not across four-membered rings, and their means are over the atoms other than hydrogen. The mean bond length averages each kind of bond's median, and leaves out bonds to hydrogen. The formation energy is from the elements' crystals and molecules, whose runs had their own cutoff and k-meshes, with no correction. The electrons' responses are plain r²SCAN's. The spectrum is of independent electrons on a finer mesh, with the empty bands raised by HSE06's shift. The index is at 633 nm, from ε∞ in a finite field, with that spectrum's dispersion. A defect's absorption can pull a cell's index below √ε∞.", "check_against_measurements": {"summary": "Against measurements on deposited films, at their measured densities, this method's mean error, and its root-mean-square error in a change, were: Young's modulus 15% high and 31% (9 cases, and 4 with no value); index 31% high and 76% (10 cases, and 7 with no value); dielectric constant κ 4% low and 23% (13 cases, and 1 with no value). Over amorphous materials of all sorts, they were 1% high and 2% for 50 bond lengths, and 1% high and 13% for 53 coordination numbers. The index did no better than predicting no change. No formation energy or thermal conductivity was compared.", "properties": {"Young's modulus": {"bar": "missed, with an error in a change of 31%, against a bar of 22% and 143% for predicting no change", "least_change_taken_as_resolved": "37%"}, "dielectric constant κ": {"bar": "missed, with an error in a change of 23%, against a bar of 15% and 40% for predicting no change", "least_change_taken_as_resolved": "27%"}, "mean bond length": {"bar": "missed, with an error in a change of 2.7% among films, against a bar of 2% and 22% for predicting no change", "least_change_taken_as_resolved": "4%"}, "mean coordination number": {"bar": "missed, with an error in a change of 13% (15% among films), against a bar of 10% and 69% for predicting no change", "least_change_taken_as_resolved": "17%"}}, "failed": {"refractive index": "an error in a change of 76%, against a bar of 3.5% and 18% for predicting no change"}}, "atoms_in_the_cell": {"O": 9, "Si": 91}, "density_g_per_cm3": 2.335, "youngs_modulus_gpa": 113.843, "mean_coordination": 3.8, "mean_bond_length_angstrom": 2.29, "formation_energy_ev_per_atom": -0.121, "pressure_gpa": 0.302, "bulk_modulus_gpa": 70.144, "shear_modulus_gpa": 46.297, "hse06_gap_between_levels_at_gamma_ev": 0.57, "failures": ["It gave no response to a field. Its gap in r²SCAN is under 0.25 eV, which is too narrow for a finite field."], "structure_from_the_learned_potential": {"cubic_cell_side_angstrom": 12.429, "positions_angstrom": {"O": [[6.987, 1.304, 0.46], [5.865, 2.473, 2.592], [6.635, 0.03, 2.729], [7.26, 12.236, 5.26], [4.501, 0.659, 1.315], [4.928, 0.92, 4.653], [5.272, 10.837, 4.167], [2.615, 2.5, 2.151], [4.088, 2.844, 0.057]], "Si": [[6.255, 3.637, 9.288], [11.841, 10.465, 12.409], [2.292, 7.356, 11.531], [8.142, 7.487, 3.18], [10.349, 0.678, 5.118], [10.123, 1.528, 0.946], [1.407, 0.615, 4.261], [5.422, 8.188, 5.383], [4.245, 0.416, 9.12], [10.67, 8.914, 1.198], [1.812, 7.252, 2.443], [2.096, 5.649, 0.697], [6.658, 4.53, 7.138], [4.741, 9.889, 10.191], [6.983, 8.349, 7.098], [8.721, 9.825, 7.59], [11.236, 1.699, 8.609], [3.309, 1.696, 0.894], [4.57, 8.245, 11.866], [5.126, 8.938, 1.566], [6.036, 12.247, 4.219], [9.353, 4.888, 10.281], [11.882, 7.5, 2.625], [2.192, 9.574, 4.401], [10.565, 9.584, 6.048], [9.06, 9.704, 2.686], [3.649, 11.607, 7.079], [9.953, 5.472, 8.132], [5.82, 7.412, 3.223], [4.196, 2.702, 8.685], [2.017, 6.292, 9.417], [1.028, 2.268, 2.626], [2.817, 9.42, 2.09], [7.315, 4.54, 0.64], [8.775, 7.92, 0.289], [12.119, 6.604, 8.593], [3.356, 2.953, 6.498], [8.426, 7.092, 10.606], [10.303, 3.407, 7.079], [2.427, 10.276, 9.902], [8.132, 3.004, 6.191], [6.102, 7.045, 10.6], [1.954, 7.223, 4.791], [1.221, 11.107, 1.278], [5.806, 4.908, 11.243], [9.251, 9.116, 9.791], [11.591, 8.728, 9.413], [4.292, 10.183, 5.337], [2.168, 9.791, 7.632], [8.127, 6.324, 6.931], [0.501, 11.027, 3.548], [0.282, 12.35, 8.178], [12.254, 10.099, 7.648], [3.454, 0.884, 5.416], [10.569, 10.97, 4.18], [0.145, 6.504, 6.155], [0.077, 4.566, 0.129], [3.809, 6.681, 6.016], [11.686, 4.983, 10.385], [8.238, 2.731, 10.2], [8.233, 0.697, 6.257], [0.123, 1.035, 6.142], [5.33, 8.153, 8.745], [11.164, 5.401, 1.873], [8.483, 3.844, 4.038], [7.365, 9.743, 0.991], [2.013, 0.092, 9.922], [12.368, 2.168, 0.521], [3.658, 4.34, 11.936], [6.27, 11.702, 9.954], [10.098, 2.222, 3.312], [9.511, 0.773, 9.785], [6.487, 3.989, 2.716], [1.574, 0.61, 12.236], [0.761, 9.113, 11.052], [10.035, 12.066, 11.867], [1.04, 3.096, 6.902], [9.013, 6.106, 4.796], [10.931, 7.491, 4.893], [4.764, 4.643, 5.67], [3.209, 7.653, 7.962], [8.906, 5.983, 1.506], [8.067, 11.984, 8.312], [8.131, 2.455, 0.053], [6.005, 1.132, 1.725], [8.07, 10.8, 11.407], [2.583, 3.984, 9.873], [11.863, 3.772, 3.43], [11.987, 4.319, 5.675], [0.41, 3.277, 9.23], [4.766, 5.304, 3.386]]}}, "structure_relaxed_by_dft": {"cubic_cell_side_angstrom": 12.429, "positions_angstrom": {"O": [[7.001, 1.295, 0.456], [5.91, 2.435, 2.602], [6.635, 12.414, 2.707], [7.288, 12.297, 5.245], [4.507, 0.635, 1.29], [4.912, 0.859, 4.615], [5.367, 10.775, 4.212], [2.652, 2.478, 2.136], [4.109, 2.821, 0.029]], "Si": [[6.254, 3.624, 9.322], [11.81, 10.449, 12.412], [2.301, 7.361, 11.531], [8.079, 7.507, 3.219], [10.391, 0.725, 5.138], [10.138, 1.549, 0.957], [1.413, 0.647, 4.255], [5.405, 8.118, 5.377], [4.219, 0.41, 9.104], [10.621, 8.93, 1.223], [1.801, 7.306, 2.418], [2.132, 5.66, 0.706], [6.672, 4.559, 7.209], [4.733, 9.883, 10.176], [6.969, 8.336, 7.089], [8.704, 9.831, 7.552], [11.243, 1.698, 8.654], [3.317, 1.677, 0.861], [4.582, 8.251, 11.858], [5.1, 8.926, 1.578], [6.064, 12.221, 4.21], [9.326, 4.852, 10.349], [11.873, 7.547, 2.623], [2.201, 9.621, 4.373], [10.551, 9.59, 6.026], [9.021, 9.735, 2.721], [3.621, 11.58, 7.053], [9.969, 5.44, 8.203], [5.762, 7.342, 3.202], [4.209, 2.694, 8.688], [2.004, 6.292, 9.422], [1.064, 2.32, 2.629], [2.811, 9.489, 2.066], [7.326, 4.545, 0.683], [8.773, 7.917, 0.268], [12.135, 6.618, 8.484], [3.413, 2.95, 6.497], [8.421, 7.081, 10.589], [10.356, 3.397, 7.091], [2.419, 10.285, 9.931], [8.141, 3.036, 6.231], [6.088, 7.018, 10.594], [1.972, 7.265, 4.762], [1.173, 11.153, 1.278], [5.827, 4.891, 11.276], [9.237, 9.095, 9.74], [11.587, 8.712, 9.4], [4.333, 10.14, 5.345], [2.143, 9.776, 7.678], [8.172, 6.342, 6.967], [0.482, 11.068, 3.552], [0.246, 12.336, 8.176], [12.24, 10.087, 7.64], [3.454, 0.883, 5.402], [10.548, 11.014, 4.187], [0.135, 6.52, 6.08], [0.083, 4.644, 0.13], [3.78, 6.643, 6.02], [11.655, 4.884, 10.363], [8.218, 2.703, 10.216], [8.273, 0.721, 6.257], [0.159, 1.031, 6.157], [5.314, 8.13, 8.737], [11.16, 5.445, 1.88], [8.478, 3.863, 4.063], [7.344, 9.717, 1.007], [1.977, 0.101, 9.909], [12.356, 2.233, 0.515], [3.679, 4.332, 11.945], [6.276, 11.674, 9.928], [10.126, 2.259, 3.322], [9.499, 0.773, 9.8], [6.47, 3.978, 2.74], [1.526, 0.649, 12.212], [0.743, 9.094, 11.056], [10.031, 12.061, 11.88], [1.1, 3.087, 6.878], [8.972, 6.124, 4.803], [10.888, 7.509, 4.859], [4.807, 4.641, 5.685], [3.18, 7.647, 7.944], [8.898, 6.016, 1.545], [8.084, 11.991, 8.289], [8.135, 2.466, 0.071], [6.012, 1.103, 1.717], [8.062, 10.789, 11.43], [2.597, 3.988, 9.878], [11.905, 3.819, 3.422], [12.035, 4.312, 5.674], [0.443, 3.267, 9.194], [4.682, 5.223, 3.376]]}}, "run_times": ["melt and quenches on learned NEPs in LAMMPS, and an anneal on PET-MAD-S 1.6, 6 runs (100 atoms): 3,425 to 4,601 s each on 4 vCPUs (AMD EPYC).", "r²SCAN+rVV10 relaxation in VASP, 6 runs (100 atoms): 593 to 1,675 s each on 16 vCPUs (AMD EPYC).", "r²SCAN response to a field in VASP, with no result, 3 runs: 135 to 220 s each on 16 vCPUs (AMD EPYC).", "r²SCAN+rVV10 elastic constants in VASP, 6 runs (100 atoms): 943 to 2,263 s each on 16 vCPUs (AMD EPYC).", "HSE06 levels in VASP, 4 runs (100 atoms): 116 to 180 s each on 16 vCPUs (AMD EPYC, Intel Xeon).", "r²SCAN optical spectrum in VASP, 4 runs (100 atoms): 581 to 1,103 s each on 16 vCPUs (AMD EPYC, Intel Xeon).", "r²SCAN response to a field in VASP (100 atoms): 2,160 s on 16 vCPUs (AMD EPYC).", "r²SCAN+rVV10 force constants in VASP (100 atoms): 754 s on 16 vCPUs (Intel Xeon)."]}